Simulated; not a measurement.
{"formula": "Ba2Pt6InSi", "space_group": "C2/m", "property": "orbital make-up of the electronic states", "method": {"name": "r²SCAN, with Löwdin's projections of the states", "program": "our DFT code", "known_error": "In our tests on 61 crystals, our DFT code and VASP agreed within 0.05 eV on a centre and 1 point on a share nine times in ten, but another choice of orbitals often changes a share by 10 to 60% of itself, and typically moves a centre by 0.1 eV, or by 0.3 for an early metal's d and 0.7 for a metal's p."}, "notes": ["Our DFT code projects the states on free atoms' orbitals, made orthogonal by Löwdin's method, and our own script averages over energy, so counts and shares are approximate.", "A shell's centre is the mean energy of the middle 80% of its filled states, over all its element's atoms, and its marks are the means around their 10% and 90% points. Its count includes its share of the bonds, so a formally empty shell has one too.", "Energies are from the Fermi level, and states are counted down to −12 eV, or −17 for Ba 5p, In 5s, In 5p and Si 3p. A shell may have gaps between its marks, so its centre is a mean and needn't be a level. Weight in a distant band can pull a mark far out, and the centre too.", "Densities of states are of both spins, and are converged to about 5%, except beside narrow peaks and in dips. Those at the Fermi level are averaged over about 0.1 eV, so beside a steep edge they take in its tail.", "The rest of the states lies in shells that aren't named, such as most elements' outer s, or in no orbital, as between the atoms. Most metals' empty p shells aren't projected on, so their neighbours' counts and shares take in part of that weight.", "The empty d shell of Ba is projected on for the shares, and not for the counts.", "The d shell of Ba is wide enough to take in part of the neighbours' states, so its weight at the Fermi level can be too high.", "These states are calculated without spin–orbit coupling, which would split Ba 5p, In 5p and Pt 5d."], "structure": {"cell": {"a": 12.157, "b": 5.667, "c": 8.36, "beta": 128.54}, "sites": [["Ba", "4i", 0.2564, 0, 0.8127], ["Pt", "4i", 0.2532, 0, 0.3792], ["Pt", "8j", 0.0326, 0.2448, 0.3049], ["In", "2a", 0, 0, 0], ["Si", "2d", 0, 0.5, 0.5]], "relaxed_in": "r²SCAN", "starting_structure": "a calculated one from the Alexandria database"}, "values": {"filled_shells": {"Ba 5p": {"electrons_per_atom": 6.0, "centre_eV": -13.22, "lower_mark_eV": -13.4, "upper_mark_eV": -12.6}, "Pt 5d": {"electrons_per_atom": 9.2, "centre_eV": -2.96, "lower_mark_eV": -5.0, "upper_mark_eV": -1.3}, "In 5s": {"electrons_per_atom": 1.3, "centre_eV": -6.3, "lower_mark_eV": -7.9, "upper_mark_eV": -2.6}, "In 5p": {"electrons_per_atom": 2.3, "centre_eV": -3.1, "lower_mark_eV": -7.1, "upper_mark_eV": -0.8}, "Si 3p": {"electrons_per_atom": 2.9, "centre_eV": -4.17, "lower_mark_eV": -7.0, "upper_mark_eV": -1.0}}, "states_at_the_fermi_level_per_eV_per_atom": 0.34, "mean_states_per_eV_per_atom_in_ranges_from_the_fermi_level": {"−1.5 to 0 eV": 0.7, "−0.3 to 0 eV": 0.25, "0 to 0.3 eV": 0.29, "0 to 1.5 eV": 0.38}, "shares_at_the_fermi_level_percent": {"Pt 5d": 39, "In 5p": 10, "Si 3p": 10, "Ba 5d": 10, "In 5s": 2, "the rest": 30}, "states_at_the_fermi_level_per_eV_per_atom_of_its_element": {"Ba 5d": 0.16, "Pt 5d": 0.22, "In 5s": 0.071, "In 5p": 0.33, "Si 3p": 0.33}}, "ground_state": {"method": "r²SCAN", "program": "our DFT code", "energy_above_hull_meV_per_atom": 61, "magnetic_order": "none"}, "notes_on_the_results": {"notes": ["Within 1.5 eV of the Fermi level the density of states, per eV and atom and averaged over about 0.1 eV, is highest (1.48) at the lower end of that range. Within 1.5 eV of the Fermi level it is lowest (0.20) at −0.25 eV."]}, "run_times": {"this_property": ["Our DFT code, r²SCAN single point with density of states, 2 runs (10 atoms, 7×7×7 k-mesh, 14×14×14 k-mesh for the density of states): 72 to 90 s each on 16 vCPUs (AMD EPYC).", "Of these, the runs added for the analysis of the shells (methods run: r²SCAN) used 19 vCPU-minutes.", "Of these, the runs added for the analysis of the Fermi level (methods run: r²SCAN) used 24 vCPU-minutes.", "A calculation may also rest on runs that weren't added for it."]}}